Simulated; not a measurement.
{"fragment": "NO", "formula": "NO", "face": "Mo(111)", "about": "Part of a network of reactions for the thermal atomic layer deposition of Mo on itself. The slab was cut from the crystal at rev-vdW-DF2's lattice (a = 3.149 Å), and is 9.7 Å thick, with its lowest 50% of atoms held. In rev-vdW-DF2 its surface energy is 8% above that of the lowest face that was tried, (110). In rev-vdW-DF2's tests of this slab with Cl, CO and an adatom, a finer k-mesh than the energies' moved an energy of adsorption by up to 0.03 eV (1.5%), a wider cell (where the site was the same) by 0.010 eV (0.6%), and more held layers by 0.06 eV (3.7%), where the percentages are of those energies' mean size.", "method": "Plane-wave PAW DFT. rev-vdW-DF2 made the structures and vibrations, from starts that learned potentials proposed, and r²SCAN+rVV10, optB88-vdW and RPBE are single points on those structures. optB88-vdW is close kin to rev-vdW-DF2, so their agreement shows little, and RPBE has no dispersion, so it binds large fragments too weakly. A star marks what is adsorbed. Each fragment is alone in its cell on a clean face, where a film that grows is crowded and rough. Energies are electronic, with no zero-point energy unless they say so. The slab is Mo84, with its lowest 42 atoms held, in a cell of 1.20 nm² by 25 Å, with a dipole correction. Its k-mesh is 2×2 shifted for structures and 3×3 shifted for energies, which are extrapolated from a Gaussian smearing of 0.2 eV. Each energy had a search for lower electronic states. rev-vdW-DF2's also tested for a magnet, and the other methods have spin only where it found one. Free molecules and solids were relaxed in rev-vdW-DF2 too, in cells and meshes of their own, and each method has one cutoff for them and the slab. Atoms count as bonded within 1.22 times the sum of their covalent radii plus 0.1 Å, and hollows of different stacking aren't told apart. Wavenumbers are with the slab held still, so by the reduced mass the stretch of a bond to one of its atoms is too low, by up to about half where that atom is much the lighter.", "search": "The learned potential PET-MAD relaxed 40 starts, which were made by docking it at random sites. It then tried 16 changes to the lowest. Another learned potential relaxed 48 more starts. DFT relaxed 5 of the proposed structures.", "known_errors": ["Against 9 binding energies of H, O and small molecules on Ru, Rh and Ir, derived from measurements, the mean absolute error was 0.33 eV (29% of the mean size) in rev-vdW-DF2, 0.49 (43%) in r²SCAN+rVV10, 0.33 (29%) in optB88-vdW and 0.29 (25%) in RPBE. In rev-vdW-DF2, all of them were too strong. RPBE's error is mostly that of NH₃ and two alkanes, which it binds too weakly or not at all. In rev-vdW-DF2, 7 differences between them of over 0.2 eV (0.61 on average) were 25% off, and 100% had the right sign. So rev-vdW-DF2 missed our pass mark (0.2 eV and 25%, with differences under 50% off and 85% right in sign). Trends between faces are barely tested. No measured case had a halogen, a precursor or a large ligand, or was on Mo or a compound.", "A random 75 early fragments were searched again, about three times as hard and from another seed. In rev-vdW-DF2 that found a state over 0.1 eV lower (3% of a mean formation energy) in 6 of them, by at most 0.8 eV. The larger ones among them had had about 50 to 65 starts on PET-MAD, where later ones have 112."], "first_starts_that_became_something_else_on_PET-MAD": {"N* + O*": 6}, "adsorption_energy_eV": {"reaction": "NO(g) → NO*", "unpaired_electrons_in_the_gas": 1, "rev-vdW-DF2": -3.55, "r²SCAN+rVV10": -3.61, "optB88-vdW": -3.48, "RPBE": -2.7, "range": "0.91 eV, 27% of their mean size (0.13 eV without RPBE)", "signs": "agree"}, "formation_energy_eV": {"reaction": "NH3(g) + H2O(g) → NO* + 2.5 H2(g)", "rev-vdW-DF2": 0.67, "r²SCAN+rVV10": 0.85, "optB88-vdW": 0.62, "RPBE": 1.39, "range": "0.77 eV, 87% of their mean size (0.23 eV without RPBE)", "signs": "agree"}, "desorption": {"about": "Whole, by detailed balance with an ideal gas, assuming that every collision sticks with no barrier, on 15 sites a nm². It may react sooner. The adsorbate's atoms vibrate harmonically on a rigid slab, with imaginary modes and those under 50 cm⁻¹ raised to that, which understates the entropy of what is loosely bound.", "°C": [200, 300, 400], "rev-vdW-DF2_zero_point_change_on_adsorbing_eV": 0.04, "free_energy_of_adsorption_at_10_Pa_eV": {"rev-vdW-DF2": [-2.31, -2.05, -1.8], "r²SCAN+rVV10": [-2.37, -2.12, -1.86], "optB88-vdW": [-2.24, -1.98, -1.73], "RPBE": [-1.46, -1.2, -0.95]}, "log10_rate_constant_per_s": {"rev-vdW-DF2": [-20.4, -13.9, -9.3], "r²SCAN+rVV10": [-21.1, -14.5, -9.8], "optB88-vdW": [-19.7, -13.3, -8.9], "RPBE": [-11.4, -6.5, -3.0], "range": [9.7, 8.0, 6.8], "range_without_RPBE": [1.4, 1.2, 0.9]}}, "in_rev-vdW-DF2": {"bonded": "N to 4 Mo; O to 1 Mo", "bonds_to_the_slab_Å": {"N1–Mo(s)": [2.06, 2.13, 2.16, 2.24], "O2–Mo(s)": [2.0]}, "own_bonds_Å": {"N1–O2": 1.42}, "bader_charge_e": -1.4, "bader_charges_e": {"N1": -0.76, "O2": -0.64}, "work_function_eV": {"clean": 4.27, "with_it": 4.46}, "d_band_centre_of_the_bonded_atoms_when_clean_eV": -0.17, "largest_move_of_a_slab_atom_Å": 0.19, "wavenumbers_cm-1": "165 285 374 412 484 798", "poses_and_their_eV_above_it_on_the_structures_mesh": [["N to 4 Mo; O to 1 Mo", 0.0], ["N to 3 Mo; O to 2 Mo", 0.15], ["N to 3 Mo; O to 1 Mo", 0.18]], "structure_Å": "N1 0.00 0.00 0.47; O2 -0.76 0.45 1.58; Mo(s) -0.74 -0.81 -1.34; Mo(s) 1.08 1.29 -0.73; Mo(s) 1.68 -1.28 0.02; Mo(s) -1.61 1.52 0.11"}, "run_times": ["a search for a fragment's poses with the learned potential PET-MAD (86 atoms): 162 s on 16 vCPUs (AMD EPYC).", "relaxations with a learned potential, and not DFT (86 atoms): 3 s on one shared H100.", "rev-vdW-DF2 relaxation of a slab, 6 runs (84 to 86 atoms): 71 to 470 s each on 16 vCPUs (AMD EPYC, Intel Xeon).", "rev-vdW-DF2 single point on a slab, with a search for lower electronic states, 3 runs (84 to 86 atoms): 55 to 929 s each on 16 vCPUs (AMD EPYC, Intel Xeon).", "r²SCAN+rVV10 single point on a slab, with a search for lower electronic states, 2 runs (84 to 86 atoms): 183 to 236 s each on 16 vCPUs (AMD EPYC).", "optB88-vdW single point on a slab, with a search for lower electronic states, 2 runs (84 to 86 atoms): 81 s each on 16 vCPUs (AMD EPYC, Intel Xeon).", "RPBE single point on a slab, with a search for lower electronic states, 2 runs (84 to 86 atoms): 78 to 168 s each on 16 vCPUs (AMD EPYC, Intel Xeon).", "rev-vdW-DF2 force constants of an adsorbate by finite differences in the DFT code (86 atoms): 219 s on 16 vCPUs (AMD EPYC)."]}